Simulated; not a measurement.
{"formula": "CoGe", "space_group": "Pnma", "property": "electronic permittivity and Born charges", "method": {"name": "HSE06 perturbation theory, with the ions held, on the structure from r²SCAN, in its magnetic order", "program": "dft", "known_error": "In our tests of HSE06 on 15 magnetic insulators, beside four in which it gave no value or didn't finish, the electronic permittivity was typically 6% from the measured one, and no crystal's mean error was much over 10%, except in two compounds of Eu, whose values were 20 and 51% too high."}, "notes": ["The structure's stability wasn't tested in HSE06.", "The remaining notes are on the crystal's structure and ground state.", "r²SCAN can choose the wrong magnetic order, or give one to a crystal that really has none."], "caution": "Some of these results are doubtful; see the notes after them.", "structure": {"cell": {"a": 5.471, "b": 3.121, "c": 6.116}, "sites": [["Co", "4c", 0.0026, 0.25, 0.1984], ["Ge", "4c", 0.1947, 0.25, 0.5659]], "relaxed_in": "r²SCAN", "starting_structure": "a calculated one from the Alexandria database"}, "values": {"electronic_permittivity": null, "refractive_index": null, "principal_refractive_indices": null, "birefringence": null, "reflectance_below_the_gap": null, "electronic_polarisability_Å3_per_formula_unit": null, "electronic_permittivity_tensor": null, "born_charges_e": null}, "ground_state": {"method": "r²SCAN", "program": "dft", "energy_above_hull_meV_per_atom": 0, "magnetic_order": "antiferromagnetic"}, "notes_on_the_results": {"notes": ["The numbers that follow are only as calculated, and are too unsure to count as results. The response to a field didn't converge with the k-points of our usual mesh, nor with those of a finer one.", "Electronic permittivity ε∞, with the ions held: 21.01 along a, 26.36 along b and 23.91 along c, with a mean of 23.76. Well below the gap and above the vibrations, the mean gives a refractive index of 4.875, and the birefringence is 0.551.", "Born charges in e, as means over directions: Co −3.79, Ge +3.79.", "Where the gap without exact exchange is narrow or closed, as it is here, HSE06's electronic permittivity can be far off.", "The remaining notes are on the crystal's structure and ground state.", "Calculated moments can open a gap as narrow as this crystal's in one that is really a metal, as r²SCAN's do in TaSe₂, though a real gap may also be wider."]}, "run_times": {"this_property": ["HSE06 single point (8 atoms, 72 k-points, spin-polarised): 36 s on 16 vCPUs (AMD EPYC).", "HSE06 DFPT permittivity and Born charges with their ground state (8 atoms, 72 k-points, spin-polarised): 41 min on 16 vCPUs (AMD EPYC).", "HSE06 DFPT permittivity and Born charges with their ground state (8 atoms, 396 k-points, spin-polarised): 2.2 h on 32 vCPUs (AMD EPYC).", "PBEsol+U single point, 9 runs (8 atoms, spin-polarised): from 8 s (54 k-points, light settings) to 28 s (360 k-points) on 4 vCPUs (AMD EPYC), summing to 2.1 min.", "PBEsol+U search for the lowest filling of the orbitals, 2 runs (8 atoms, 45 k-points, spin-polarised, light settings): 13 to 21 s each on 4 vCPUs (AMD EPYC).", "PBEsol+U single point with band energies (8 atoms, 360 k-points, bands at 206 k-points, spin-polarised): 20 s on 16 vCPUs (AMD EPYC).", "PBEsol+U single point with band energies (8 atoms, 360 k-points, bands at 14 k-points, spin-polarised): 29 s on 4 vCPUs (AMD EPYC).", "Together these used 82 vCPU-hours."]}}